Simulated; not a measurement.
{"formula": "LaVSn3", "space_group": "P6_3/mmc", "property": "Mössbauer parameters", "of": {"nucleus": "119Sn"}, "method": {"name": "r²SCAN", "program": "dft", "known_error": "In our tests its isomer shifts missed 27 measured ones by 0.12 mm/s on average, and its splittings were typically a quarter off, and too large for tin(II)."}, "notes": ["The parameters are for atoms at rest. Velocities are for the γ ray of 23.87 keV. The splitting has the sign of eQVzz, for the excited level's tabulated quadrupole moment Q of −132 mb (Stone, IAEA, INDC(NDS)-0833, 2021).", "The hyperfine field rests on the calculated magnetic order, leaves out its orbital and dipolar parts, and isn't given as a value. At Sb in Pd₂MnSb it was 15% too large (Phys. Rev. C 13, OSTI 7362589).", "The isomer shift is against CaSnO₃ or SnO₂, from the density at the nucleus by a straight line that is fitted to the measured shifts of 27 sites. How well it ranks similar crystals hasn't been tested.", "Spin–orbit coupling is left out, which can move the gradients at and beside Sn. In our tests it moved some heavy elements' by next to nothing, and Bi's in Bi₂Se₃ by over half.", "The gradients are those of the magnetic state, whose order, uneven filling of the orbitals or slight distortion can give a site a gradient or an asymmetry that the structure's symmetry forbids.", "The remaining notes are on the crystal's structure and ground state.", "r²SCAN can give a metal moments that are too large, or that the real one lacks, and can choose the wrong order."], "values": {"sites": {"Sn": {"isomer_shift_mm_per_s": 1.98, "quadrupole_splitting_mm_per_s": -0.52, "Vzz_1e21_V_per_m2": 6.09, "asymmetry": 0.47, "Vzz_axis": "at right angles to c", "contact_hyperfine_field_T": null}}}, "structure": {"cell": {"a": 6.883, "c": 6.096}, "sites": [["La", "2c", "1/3", "2/3", 0.25], ["V", "2a", 0, 0, 0], ["Sn", "6h", 0.8085, 0.617, 0.25]], "relaxed_in": "r²SCAN", "starting_structure": "a guess, made by putting other elements into another crystal's structure, and relaxing or resizing it with learned potentials"}, "ground_state": {"method": "r²SCAN", "program": "dft", "energy_above_hull_meV_per_atom": 33, "magnetic_order": "antiferromagnetic"}, "notes_on_the_results": {"notes": ["At Sn the calculation gives a contact hyperfine field of zero.", "By Löwdin's projections, Sn's valence shell holds 1.41 s and 2.84 p electrons, of which the p orbital along the axis of Vzz holds 0.91 electrons, and the two across it 0.97 each on average. These counts move charge from anions to cations, so they compare only between sites with like neighbours, and to about 0.03 electron. In our tests an imbalance of under 0.2 electron followed the gradient poorly. In a few test crystals an s electron was worth about +3.6 mm/s of shift, and a p electron −0.4."]}, "run_times": {"this_property": ["r²SCAN single point with electric field gradients, 2 runs (10 atoms, spin-polarised): 69 s (1,100 k-points) and 90 s (2,016 k-points) on 16 vCPUs (Intel Xeon).", "r²SCAN single point (10 atoms, 392 k-points, spin-polarised): 36 s on 16 vCPUs (Intel Xeon).", "Together these used 52 vCPU-minutes."]}}